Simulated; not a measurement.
{"formula": "Ca12Al14O33", "space_group": "I-4", "property": "Pockels effect", "method": {"name": "r²SCAN perturbation theory for χ⁽²⁾, the Raman tensors, the Born charges and the vibrations at Γ, in a clamped cell at 0 K and at low optical frequency", "program": "The DFT code, with our own scripts for combining those by Veithen, Gonze and Ghosez's formula", "known_error": "The error of these figures isn't known, since our tests against measurement counted no such run."}, "notes": ["The remaining notes are on the crystal's structure and ground state.", "The gap in r²SCAN is typically 20 to 30% too narrow, by our tests."], "structure": {"cell": {"a": 12.002, "c": 11.903}, "sites": [["Ca", "4e", 0, 0, 0.3213], ["Ca", "4f", 0, 0.5, 0.5144], ["Ca", "8g", 0.1113, 0.2468, 0.1227], ["Ca", "8g", 0.1352, 0.7543, 0.6232], ["Al", "2a", 0, 0, 0], ["Al", "2c", 0, 0.5, 0.25], ["Al", "8g", 0.0165, 0.7692, 0.8567], ["Al", "8g", 0.0181, 0.7304, 0.3925], ["Al", "8g", 0.1259, 0.2504, 0.6256], ["O", "2b", 0, 0, 0.5], ["O", "8g", 0.0353, 0.192, 0.7232], ["O", "8g", 0.0373, 0.308, 0.5249], ["O", "8g", 0.058, 0.5972, 0.3411], ["O", "8g", 0.0594, 0.8932, 0.9207], ["O", "8g", 0.0675, 0.3181, 0.9364], ["O", "8g", 0.0691, 0.1938, 0.3068], ["O", "8g", 0.1473, 0.7114, 0.816], ["O", "8g", 0.1534, 0.7797, 0.4273]], "relaxed_in": "r²SCAN", "starting_structure": "a calculated one from the Alexandria database"}, "values": {"largest_r_pm_per_V": null, "largest_n3r_pm_per_V": null, "largest_n3r_over_the_permittivity_along_the_field_pm_per_V": null}, "ground_state": {"method": "r²SCAN", "program": "dft", "energy_above_hull_meV_per_atom": 17, "magnetic_order": "none"}, "notes_on_the_results": {"notes": ["This run failed a check, so its figures are only in these notes, as calculated, and aren't given as values. The clamped permittivity, which follows the same vibrations, rests on a polar vibration so soft, at 38 cm⁻¹, that a small error in the forces would change it by more than a fifth. That vibration's kinetic energy is 74% O and 20% Ca. The polar vibrations' springs are so weak, above all that of the one at 38 cm⁻¹, that an error of 0.06 eV/Å² in the force constants could change the result by more than a quarter.", "The electrons' response keeps r²SCAN's own gap, which is about 2.3 eV on its k-mesh, though a mesh can miss the band edges. The cell is clamped, as above its acoustic resonances, so the part that a piezoelectric strain adds is left out.", "r in pm/V, with its electrons' and its ions' parts in brackets, and x, y and z along a, b and c: r₄₁ = −0.96 (+0.03, −0.99), r₅₁ = −0.95 (−0.07, −0.88), r₆₃ = +0.32 (+0.03, +0.29), r₁₃ = −0.24 (−0.07, −0.17), and symmetry gives the rest.", "The largest coefficient for any polarisation of the light and direction of the field is 1.36 pm/V, for light polarised at θ = 46° from z and φ = −27° from x, and a field at θ = 81° from z and φ = 72° from x. The clamped permittivity along that field is 18.3.", "Of that coefficient, taken as positive, the electrons give +0.03 pm/V and the ions +1.33. The ions' largest part comes from the vibration at 38 cm⁻¹ (+1.36 pm/V, with its kinetic energy 74% on O and 20% on Ca). With the force constants stiffer by an assumed error of 0.06 eV/Å², the largest r would be about 0.85 pm/V. With them as much softer, it could change far more.", "The electrons' refractive index n at low frequency is 1.635 for light polarised across c and 1.642 along it. A field E changes the refractive index n by −n³rE/2.", "The product n³r reaches 5.99 pm/V, for about the same light and field as r.", "The ratio of n³r to the clamped permittivity along the field reaches 0.39 pm/V, for light polarised at θ = 51° from z and φ = −28° from x, and a field at θ = 33° from z and φ = 73° from x. There n is 1.638, the clamped permittivity is 10.4, and r is 0.93 pm/V, of which the electrons give +0.04 pm/V and the ions +0.88. The ions' largest part comes from the vibration at 38 cm⁻¹ (+0.74 pm/V, with its kinetic energy 74% on O and 20% on Ca). With the force constants stiffer by an assumed error of 0.06 eV/Å², the r in the largest n³r over the permittivity would be about 0.64 pm/V. With them as much softer, it could change far more."]}, "run_times": {"this_property": ["r²SCAN DFPT Raman tensors and χ⁽²⁾ with their ground state (59 atoms, 3×3×3 k-mesh, further k-points of its own for the field's response): 13 min on 16 vCPUs (Intel Xeon).", "r²SCAN DFPT Γ-point phonons, permittivity and Born charges with their ground state (59 atoms, 3×3×3 k-mesh, further k-points of its own for the field's response): 7.8 min on 16 vCPUs (Intel Xeon).", "Together these used 5.6 vCPU-hours."]}}